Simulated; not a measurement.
{"formula": "NbMn3Pd12", "space_group": "P4/mmm", "property": "Bader charges", "method": {"name": "r²SCAN, with Bader's analysis of the density", "program": "our DFT code", "known_error": "In our tests on over 100 crystals, our DFT code's and VASP's mean charges of an element differed by 0.01 e in the median, and by about 0.3 e at most, in perchlorates, where our DFT code's match a calculation with all the electrons."}, "notes": ["Sites are numbered by element in the order of the structure's list, and are given only where an element's atoms differ by 0.05 e or more.", "A Bader charge is not an oxidation state: in a salt it's usually smaller, and in an alloy it also counts how the atoms share the space.", "Our own script averages the atoms' charges, and gives any maximum of the density on a bond between two like atoms of a non-metal or metalloid to those atoms.", "Electrons between the atoms, as in an electride, count as an atom's unless the density has a maximum there.", "The remaining notes are on the crystal's structure and ground state.", "r²SCAN can give a metal moments that are too large, or that the real one lacks, and can choose the wrong order."], "caution": "The crystal's structure or ground state is in some doubt; see the notes after the results.", "values": {"mean_charges_e": {"Nb": 1.55, "Mn": 0.95, "Pd": -0.37}, "charges_of_unlike_sites_e": {"Pd1": -0.45, "Pd2": -0.32, "Pd3": -0.35, "Pd4": -0.4, "Pd5": -0.33}, "mean_basin_volumes_Å3": {"Nb": 12.5, "Mn": 11.0, "Pd": 16.2}}, "structure": {"cell": {"a": 3.913, "c": 15.638}, "sites": [["Nb", "1a", 0, 0, 0], ["Mn", "1b", 0, 0, 0.5], ["Mn", "2g", 0, 0, 0.254], ["Pd", "1c", 0.5, 0.5, 0], ["Pd", "1d", 0.5, 0.5, 0.5], ["Pd", "2h", 0.5, 0.5, 0.2498], ["Pd", "4i", 0, 0.5, 0.1233], ["Pd", "4i", 0, 0.5, 0.3758]], "relaxed_in": "r²SCAN", "starting_structure": "a calculated one from the Alexandria database"}, "ground_state": {"method": "r²SCAN", "program": "our DFT code", "energy_above_hull_meV_per_atom": 10, "magnetic_order": "ferromagnetic", "kind_of_order_is_decided_in_this_method": false}, "notes_on_the_results": {"notes": ["The remaining notes are on the crystal's structure and ground state.", "The magnetic order is undecided, since the lowest states are too close to rank with confidence."]}, "run_times": {"this_property": ["Our DFT code, r²SCAN single point with Bader charges (16 atoms, 1,152 k-points, spin-polarised): 2.3 min on 16 vCPUs (Intel Xeon)."]}}